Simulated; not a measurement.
{"material": "amorphous SiO₂/largely crystalline HfO₂ with an oxide layer of 75% Pa and 25% B", "family": "dipole layers between amorphous silica and largely crystalline hafnia", "design": {"dopant": "B", "codopant": "Pa", "share": 75}, "added_cations_1e14_per_cm2": {"B": 1.81, "Pa": 5.44}, "method": "Learned potentials made this structure. NEP89 quenched the two films, and PET-MAD relaxed them, and then, with every mass set to 25 u, melted the middle of the stack at 5000 K, held it at 3200 K for 4.5 ps, cooled it to 1400 K in 9 ps and then to 100 K, and relaxed it. r²SCAN at 500 eV (PAW, Γ point, dipole correction) then relaxed it for up to 12 steps, towards 0.12 eV/Å. Atoms tagged 0 stayed where the potentials put them, and those tagged 2 moved as one body. The undoped stacks' and crystalline oxides' values were calculated beforehand in the DFT code, with the same PAW files. A threshold shift is the vacuum step of a blank, which is the same stack with a layer of HfO₂, less this stack's.", "check_against_measurements": "This method missed its check: for six elements, differences between mean shifts were 0.32 V off, where 0.25 was allowed and predicting no change gives 0.44. That supports a large change's direction, and not its size. The other quantities are unchecked. No measured shift was compared for B. No measured shift was compared for Pa.", "limits": "There is no silicon channel, gate metal or fixed charge, and the layer was put at the interface by hand. The potentials have no explicit long-range electrostatics. PET-MAD's energies favour large dipoles more than r²SCAN's do, so it probably exaggerates differences between layers. The slab's free faces can set its gap. The melt's height is fixed by an assumed volume for each oxide, which the added thickness mostly repeats.", "note": "This is one small glass. Its step scatters from glass to glass by 0.6 to 1.2 V, depending on the layer, so only the mean of many is a prediction. A state's shares are as the DFT code divides it among the atoms, and another division would give other shares.", "zero_of_the_shifts": "The blank only adds HfO₂ to HfO₂, which should shift nothing, yet its vacuum step lies 0.26 ± 0.05 V from that of the stack with no layer, for an unknown cause. So the zero of these shifts is unsure by about that much, and those from the blank were mostly more negative than the measured ones. This layer's mean shift is negative from the blank and positive from the stack with no layer, so the calculation doesn't show which way it moves a threshold.", "threshold_shift_of_all_cells_V": {"mean": -0.244, "standard_error": 0.064, "cells": 126, "mean_from_the_stack_with_no_layer": 0.022}, "r2SCAN": {"vacuum_step_hafnia_less_silica_eV": -1.654, "slab_gap_eV": 2.562, "highest_filled_state_shares": {"O": 0.95, "Si": 0.03, "Hf": 0.01, "Pa": 0.02, "B": 0.0}, "lowest_empty_state_shares": {"O": 0.09, "Si": 0.0, "Hf": 0.0, "Pa": 0.91, "B": 0.0}, "threshold_shift_V": 0.388, "largest_force_left_eV_per_angstrom": 0.073, "dopants": {"B": {"effective_coordination_number": 2.99, "oxygen_bond_angstrom": 1.363, "share_of_its_oxygens_on_Si": 0.17, "share_of_its_oxygens_on_Hf": 0.67}, "Pa": {"effective_coordination_number": 5.1, "oxygen_bond_angstrom": 2.17, "share_of_its_oxygens_on_Si": 0.46, "share_of_its_oxygens_on_Hf": 0.43}}, "Si_O_Si_bridges": 38, "oxygens_on_one_Si": 20, "O_O_bonds": 0}, "structure_from_the_learned_potentials": {"cell_angstrom": [10.5, 10.5, 30.0], "elements": "O O Si O O O O O O Si Si O Si Si Si O O O Si O O O Si O O O Si Si O O Si O O O Si O Si O O Si O O O O O Si O Si O Si Si O O Si Si Si O O O O O Si O O O O Si Si O O O O Hf O O Hf Hf O O Hf O O O Hf O O O O O O O O O Hf O O O Hf Hf O O Hf O Hf O O Hf O Hf O Hf O O O Hf O Hf Hf O O O O O Hf Hf O Hf Hf Hf Hf O O O O O O Hf O O O O Hf O O O O O O Pa B O Pa O Pa O O Pa O O O O O Pa O O O O Pa B O", "tags": "01111011100000101111101111100001011011100010001001100011011011101101010121122121111122211211222211222111122221212111122222112112111111221122222211111111111111111111111111", "positions_angstrom": [[4.499, 5.243, 8.291], [2.017, 2.776, 9.876], [5.569, 2.288, 10.878], [6.578, 5.663, 14.994], [5.395, 7.901, 13.869], [5.368, 9.921, 8.12], [4.282, 6.929, 15.901], [6.503, 0.209, 14.575], [8.39, 4.782, 11.15], [0.792, 3.009, 8.941], [7.914, 2.068, 6.667], [8.447, 5.785, 8.8], [2.76, 0.124, 5.926], [0.438, 2.083, 6.156], [7.946, 6.075, 10.303], [2.792, 8.955, 5.513], [2.196, 6.132, 12.358], [9.229, 9.247, 13.151], [2.459, 1.838, 15.614], [6.314, 6.197, 10.165], [2.638, 3.435, 12.29], [0.823, 3.657, 5.772], [6.768, 7.194, 14.39], [6.303, 1.07, 10.098], [8.645, 7.435, 10.921], [8.275, 2.228, 11.892], [2.608, 2.204, 11.231], [3.788, 9.513, 8.314], [1.086, 4.467, 8.222], [6.609, 2.054, 5.662], [2.963, 7.455, 6.344], [3.723, 9.754, 12.738], [4.731, 3.863, 6.036], [7.388, 8.226, 15.456], [5.168, 5.096, 9.787], [4.02, 1.155, 5.508], [3.252, 4.946, 12.219], [2.404, 8.296, 17.049], [7.802, 6.974, 13.203], [8.201, 5.135, 7.343], [9.337, 1.757, 5.913], [6.716, 5.608, 6.774], [10.394, 3.691, 12.402], [8.079, 3.522, 7.371], [2.84, 0.066, 7.546], [6.01, 0.874, 8.536], [5.857, 3.645, 10.031], [5.057, 2.26, 6.194], [9.622, 5.495, 6.573], [9.217, 3.382, 11.292], [6.904, 9.762, 15.863], [3.342, 8.028, 7.821], [1.396, 0.926, 5.466], [5.08, 5.308, 6.761], [2.734, 9.839, 11.416], [3.434, 7.027, 17.247], [7.493, 1.018, 7.857], [1.938, 0.772, 11.619], [5.737, 2.432, 12.449], [1.676, 6.366, 6.361], [4.27, 5.07, 13.464], [9.019, 7.757, 12.497], [9.939, 3.021, 9.862], [4.261, 6.503, 5.963], [3.407, 9.619, 9.939], [10.341, 2.116, 18.615], [0.707, 5.04, 6.71], [1.455, 7.475, 12.772], [0.707, 1.94, 7.738], [4.057, 1.793, 10.73], [5.08, 1.998, 7.807], [8.182, 4.064, 13.95], [9.069, 4.749, 22.995], [5.548, 10.256, 20.801], [4.172, 7.42, 18.619], [3.817, 2.163, 24.1], [7.317, 2.164, 24.102], [5.526, 9.517, 16.729], [5.566, 6.112, 24.475], [2.039, 8.998, 19.085], [9.756, 3.124, 16.616], [2.024, 10.272, 20.843], [5.609, 7.587, 20.572], [7.212, 1.995, 13.638], [0.313, 8.886, 22.719], [9.07, 3.307, 24.524], [3.817, 8.885, 22.716], [0.358, 10.072, 18.923], [9.115, 1.519, 14.349], [3.821, 6.164, 22.517], [1.218, 1.938, 14.553], [1.899, 8.029, 14.27], [7.311, 8.884, 22.717], [9.062, 9.998, 23.002], [7.315, 6.165, 22.517], [9.062, 0.864, 24.475], [2.033, 5.057, 20.887], [0.371, 6.227, 20.315], [5.565, 10.002, 23.005], [7.322, 3.635, 22.709], [2.066, 3.305, 24.518], [0.249, 1.05, 20.417], [1.956, 2.267, 20.277], [5.637, 3.685, 19.199], [9.107, 5.041, 20.839], [0.317, 6.166, 22.515], [5.57, 4.752, 22.993], [5.566, 0.867, 24.481], [0.314, 7.408, 24.105], [9.064, 10.285, 20.811], [3.816, 7.41, 24.105], [5.587, 2.27, 20.731], [9.061, 8.553, 24.529], [5.651, 5.038, 20.867], [8.999, 3.704, 19.218], [5.179, 4.253, 17.196], [7.333, 6.419, 20.357], [0.315, 2.162, 24.099], [2.065, 6.11, 24.471], [3.819, 3.634, 22.707], [2.065, 0.863, 24.472], [0.313, 0.915, 22.516], [0.18, 0.868, 16.64], [7.328, 1.157, 20.425], [7.312, 7.409, 24.106], [0.345, 4.719, 18.899], [2.258, 3.636, 18.813], [2.065, 9.997, 23.0], [5.597, 9.033, 19.085], [3.869, 6.315, 20.472], [7.384, 5.0, 18.939], [7.333, 2.492, 18.852], [2.128, 7.524, 20.397], [9.102, 7.546, 20.392], [3.823, 0.915, 22.518], [2.065, 8.552, 24.528], [3.832, 1.118, 20.356], [9.086, 2.347, 20.732], [7.313, 0.915, 22.518], [0.317, 3.635, 22.705], [5.562, 8.556, 24.534], [2.069, 4.749, 22.993], [9.066, 6.112, 24.473], [5.568, 3.309, 24.52], [2.781, 0.204, 15.64], [10.171, 8.574, 16.194], [3.939, 5.224, 10.798], [3.774, 10.059, 18.955], [4.287, 4.506, 15.476], [7.107, 4.419, 14.685], [4.011, 2.383, 18.811], [3.984, 9.182, 14.769], [0.311, 7.459, 18.521], [9.022, 8.903, 18.641], [6.339, 3.332, 15.001], [8.274, 10.298, 16.528], [10.039, 10.301, 14.939], [9.615, 5.666, 15.639], [2.477, 5.71, 17.291], [1.637, 8.655, 11.678], [2.135, 2.763, 16.945], [1.541, 4.991, 14.934], [0.693, 6.689, 16.118], [3.83, 4.814, 19.214], [7.259, 7.726, 18.586], [3.79, 2.494, 14.982], [7.269, 10.228, 18.952], [10.361, 3.702, 14.5], [10.285, 2.032, 17.237], [10.407, 6.995, 12.901]]}, "structure_after_r2SCAN": {"cell_angstrom": [10.5, 10.5, 30.0], "elements": "O O Si O O O O O O Si Si O Si Si Si O O O Si O O O Si O O O Si Si O O Si O O O Si O Si O O Si O O O O O Si O Si O Si Si O O Si Si Si O O O O O Si O O O O Si Si O O O O Hf O O Hf Hf O O Hf O O O Hf O O O O O O O O O Hf O O O Hf Hf O O Hf O Hf O O Hf O Hf O Hf O O O Hf O Hf Hf O O O O O Hf Hf O Hf Hf Hf Hf O O O O O O Hf O O O O Hf O O O O O O Pa B O Pa O Pa O O Pa O O O O O Pa O O O O Pa B O", "tags": "01111011100000101111101111100001011011100010001001100011011011101101010121122121111122211211222211222111122221212111122222112112111111221122222211111111111111111111111111", "positions_angstrom": [[4.499, 5.243, 8.291], [2.066, 2.724, 9.806], [5.558, 2.24, 10.851], [6.487, 5.514, 14.826], [5.395, 7.78, 13.583], [5.368, 9.921, 8.12], [4.54, 6.952, 15.771], [6.448, 0.037, 14.54], [8.407, 4.725, 11.158], [0.792, 3.009, 8.941], [7.914, 2.068, 6.667], [8.447, 5.785, 8.8], [2.76, 0.124, 5.926], [0.438, 2.083, 6.156], [7.957, 6.023, 10.31], [2.792, 8.955, 5.513], [2.032, 5.958, 12.186], [9.137, 9.24, 13.116], [2.546, 1.708, 15.471], [6.322, 6.128, 10.2], [2.594, 3.322, 12.244], [0.823, 3.657, 5.772], [6.692, 7.055, 14.258], [6.315, 1.026, 10.101], [8.676, 7.381, 10.921], [8.322, 2.14, 11.896], [2.593, 2.115, 11.169], [3.788, 9.513, 8.314], [1.086, 4.467, 8.222], [6.609, 2.054, 5.662], [2.963, 7.455, 6.344], [3.691, 9.703, 12.692], [4.731, 3.863, 6.036], [7.245, 8.049, 15.383], [5.166, 5.05, 9.78], [4.02, 1.155, 5.508], [3.178, 4.839, 12.173], [2.612, 8.225, 16.937], [7.846, 6.857, 13.184], [8.201, 5.135, 7.343], [9.337, 1.757, 5.913], [6.716, 5.608, 6.774], [10.38, 3.607, 12.492], [8.079, 3.522, 7.371], [2.84, 0.066, 7.546], [6.01, 0.874, 8.536], [5.837, 3.586, 9.993], [5.057, 2.26, 6.194], [9.622, 5.495, 6.573], [9.241, 3.335, 11.326], [6.936, 9.605, 15.818], [3.342, 8.028, 7.821], [1.396, 0.926, 5.466], [5.08, 5.308, 6.761], [2.707, 9.772, 11.368], [3.683, 6.996, 17.107], [7.493, 1.018, 7.857], [1.887, 0.691, 11.54], [5.77, 2.391, 12.417], [1.676, 6.366, 6.361], [4.124, 5.031, 13.468], [9.01, 7.728, 12.492], [9.983, 3.001, 9.908], [4.261, 6.503, 5.963], [3.407, 9.573, 9.925], [10.857, 2.086, 18.585], [0.707, 5.04, 6.71], [1.483, 7.354, 12.711], [0.707, 1.94, 7.738], [4.062, 1.684, 10.751], [5.08, 1.998, 7.807], [8.232, 3.992, 13.975], [9.293, 4.614, 22.881], [5.783, 10.133, 20.702], [4.392, 7.296, 18.508], [4.041, 2.027, 23.986], [7.541, 2.028, 23.988], [5.675, 9.444, 16.825], [5.79, 5.976, 24.361], [2.248, 8.868, 18.997], [9.776, 2.978, 16.778], [2.24, 10.112, 20.749], [5.813, 7.436, 20.471], [7.214, 1.841, 13.581], [0.537, 8.751, 22.605], [9.294, 3.172, 24.41], [4.041, 8.75, 22.602], [0.576, 9.954, 18.85], [9.09, 1.484, 14.433], [4.045, 6.028, 22.403], [1.177, 1.755, 14.559], [2.13, 7.807, 14.164], [7.535, 8.749, 22.603], [9.286, 9.863, 22.888], [7.539, 6.03, 22.403], [9.287, 0.728, 24.361], [2.215, 4.886, 20.766], [0.586, 6.082, 20.195], [5.789, 9.866, 22.891], [7.546, 3.5, 22.595], [2.29, 3.17, 24.404], [0.498, 0.918, 20.338], [2.225, 2.12, 20.314], [5.815, 3.555, 19.042], [9.33, 4.886, 20.693], [0.542, 6.031, 22.401], [5.794, 4.616, 22.88], [5.79, 0.731, 24.367], [0.538, 7.273, 23.991], [9.291, 10.128, 20.678], [4.04, 7.274, 23.991], [5.797, 2.148, 20.586], [9.285, 8.418, 24.415], [5.862, 4.892, 20.728], [9.21, 3.589, 19.014], [5.338, 4.097, 17.062], [7.536, 6.273, 20.246], [0.54, 2.027, 23.985], [2.289, 5.974, 24.357], [4.044, 3.498, 22.593], [2.289, 0.728, 24.358], [0.537, 0.779, 22.402], [0.184, 0.718, 16.667], [7.537, 1.057, 20.31], [7.536, 7.274, 23.992], [0.572, 4.67, 18.72], [2.413, 3.422, 18.789], [2.289, 9.862, 22.886], [5.81, 8.922, 18.98], [4.088, 6.167, 20.349], [7.586, 4.88, 18.799], [7.537, 2.371, 18.716], [2.342, 7.362, 20.268], [9.332, 7.399, 20.288], [4.047, 0.779, 22.404], [2.289, 8.417, 24.414], [4.057, 0.975, 20.27], [9.316, 2.195, 20.53], [7.537, 0.78, 22.404], [0.542, 3.5, 22.591], [5.786, 8.421, 24.42], [2.293, 4.614, 22.88], [9.29, 5.976, 24.359], [5.792, 3.174, 24.406], [2.936, 0.1, 15.509], [10.383, 8.468, 15.955], [3.946, 5.14, 10.805], [3.971, 9.912, 18.902], [4.293, 4.37, 15.435], [7.075, 4.29, 14.585], [4.17, 2.228, 18.701], [4.069, 9.025, 14.628], [0.516, 7.366, 18.382], [9.226, 8.811, 18.637], [6.317, 3.197, 14.882], [8.38, 10.068, 16.36], [10.08, 10.257, 14.875], [9.754, 5.502, 15.76], [2.771, 5.651, 17.05], [1.646, 8.557, 11.639], [2.327, 2.664, 16.803], [1.522, 4.878, 14.887], [0.858, 6.583, 16.11], [3.989, 4.672, 19.086], [7.498, 7.628, 18.538], [3.763, 2.451, 14.728], [7.498, 10.127, 18.848], [10.342, 3.599, 14.566], [10.468, 1.904, 17.268], [10.416, 7.047, 12.984]]}, "run_times": ["melt and quench of 2 cells with the learned potential PET-MAD, 64 runs (170 atoms): 2,174 to 5,826 s each on 4 vCPUs (AMD EPYC, Intel Xeon).", "r²SCAN relaxation, 128 runs (170 atoms): 224 to 2,794 s each on 16 vCPUs (AMD EPYC, Intel Xeon).", "HSE06 single point, 4 runs (170 atoms): 547 to 1,471 s each on 16 vCPUs (AMD EPYC, Intel Xeon)."]}